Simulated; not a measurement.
{"formula": "PuAgGa", "space_group": "P-6m2", "property": "magnetic ground state among collinear orders", "method": {"name": "r²SCAN", "program": "dft", "known_error": "On compounds of Ce, Yb and the actinides in our tests, it told rightly whether a magnet has a net moment or is an antiferromagnet in 29 of 41, and gave moments to 30 of 43 that have no magnetic order."}, "notes": ["The moments are spins alone, and a site's is that within a sphere whose radius is about 0.4 of its atom's shortest bond.", "The values with spin–orbit coupling rest on a further run, with no atom moved and the spins started along c. All the others leave it out. A small change in an actinide's spin doesn't show that the coupling matters little.", "The polarisation is averaged over about 0.1 eV.", "A partly filled 5f shell has several states in r²SCAN, and a calculation can end in one that is up to 0.1 eV per atom above the lowest, with another gap and another ranking of the magnetic orders. In our tests, r²SCAN's volumes for metals with moments on plutonium ran from 6% too small to 10% too large.", "The moments on plutonium are the spins alone, without the orbital moment, which opposes the spin and is usually as large or larger. The real moments on plutonium, and their order, may be quite different, and in many such metals they vanish. With five 5f electrons plutonium's real moment is about 1 μB at most, and with six it is zero, so a larger spin here doesn't mean a larger real moment.", "DFT can miss strong correlation in the 5f bands of plutonium, so the real states at the Fermi level may be quite different.", "r²SCAN can give a metal moments that are too large, or that the real one lacks, and can choose the wrong order."], "caution": "Some of these results are doubtful; see the notes after them.", "values": {"magnetic_order": "ferromagnetic", "kind_of_order_is_decided_in_this_method": true, "net_moment_μB_per_formula_unit": 5.49, "magnetisation_T": 1.03, "site_moments_μB": {"Pu": 5.11, "Ga": -0.08}, "spin_polarisation_at_fermi_level_percent": 46, "with_spin_orbit": {"sizes_of_spin_moments_μB": {"Pu": 4.9}, "net_spin_moment_μB_per_formula_unit": 5.3}, "without_it_on_the_same_k_points": {"sizes_of_spin_moments_μB": {"Pu": 5.11}, "net_spin_moment_μB_per_formula_unit": 5.49}, "list_of_orders": [{"order": "parallel spins", "energy_meV_per_magnetic_atom": 0}, {"order": "spins opposed in none of the Pu–Pu pairs at 3.10 Å and 2/3 at 4.81 Å", "energy_meV_per_magnetic_atom": 11.7}, {"order": "spins opposed in half of the Pu–Pu pairs at 3.10 Å and 2/3 at 4.81 Å", "energy_meV_per_magnetic_atom": 140}, {"order": "spins opposed in half of the Pu–Pu pairs at 3.10 Å and none at 4.81 Å", "energy_meV_per_magnetic_atom": 154}, {"order": "spins opposed in all of the Pu–Pu pairs at 3.10 Å and 2/3 at 4.81 Å", "energy_meV_per_magnetic_atom": 188}]}, "structure": {"cell": {"a": 4.819, "c": 3.074}, "sites": [["Pu", "1a", 0, 0, 0], ["Ag", "1d", "1/3", "2/3", 0.5], ["Ga", "1f", "2/3", "1/3", 0.5]], "relaxed_in": "r²SCAN", "starting_structure": "a calculated one from the Open Quantum Materials Database"}, "ground_state": {"method": "r²SCAN", "program": "dft", "energy_above_hull_meV_per_atom": 0}, "notes_on_the_results": {"notes": ["By their coarse meshes of k-points, the list's energies can be several meV off.", "This is the lowest state found from six collinear starts. The list's distances and energies, per Pu, are from rougher runs with fewer k-points, on the structure relaxed from parallel spins. With the two compared states relaxed and with the full k-points, the best other state lies 12.2 meV per Pu higher. The list leaves out further states, from +207 up."]}}